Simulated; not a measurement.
{"formula": "SrNb2O6", "space_group": "P2_1/c", "property": "Seebeck coefficient against doping and temperature", "of": {"carriers": "holes"}, "method": {"name": "Boltzmann equation at a constant relaxation time, on r²SCAN's bands with spin–orbit coupling", "program": "The DFT code and BoltzTraP2 26.3.1", "known_error": "In our only tests with gaps over 1 eV in r²SCAN, on three oxides and TiCoSb, whose gaps reach 2.2 eV, it fell short of all 14 measured coefficients, typically by a third. Our checks add no k-points between the lines that a note describes, so a value can occasionally be off by several times what they show, above all where many bands cross near an edge, as in a supercell."}, "notes": ["Each mass is that of one parabolic band with as many holes and the same conductivity or Seebeck coefficient.", "The values without an axis are for grains of all orientations side by side. In so low a symmetry the axes are the conductivity's principal ones, which are found anew at each doping and temperature.", "While one sign of carrier conducts, the coefficient depends on how the relaxation time changes with energy, and not on its length. The second set of values has scattering in proportion to the density of states, which in doped crystals missed measurements by more, nearly always falling short, and sometimes had the wrong sign.", "Doping only moves the Fermi level in the static crystal's bands, which is crude at 10²¹ per cm³. Phonon drag and polarons are left out, and whether the crystal can be so doped or so heated isn't calculated.", "The remaining notes are on the crystal's structure and ground state.", "In a wide-gap oxide of Ti, V, Nb, Ta, Mo or W, the gap in r²SCAN is typically 0 to 15% below the measured edge of absorption, by our tests."], "caution": "Some of these results are doubtful; see the notes after them.", "structure": {"cell": {"a": 7.717, "b": 5.601, "c": 11.046, "beta": 90.32}, "sites": [["Sr", "4e", 0.2499, 0.0352, 0.0391], ["Nb", "4e", 0.0122, 0.5258, 0.144], ["Nb", "4e", 0.4765, 0.0336, 0.3573], ["O", "4e", 0.0336, 0.7187, 0.9743], ["O", "4e", 0.0483, 0.6373, 0.712], ["O", "4e", 0.2486, 0.1408, 0.3711], ["O", "4e", 0.2508, 0.0328, 0.6462], ["O", "4e", 0.4491, 0.6421, 0.7129], ["O", "4e", 0.4668, 0.7195, 0.9743]], "relaxed_in": "r²SCAN", "starting_structure": "a measured one from the Crystallography Open Database"}, "values": {"net_doping_per_cm3": [1e+18, 1e+19, 1e+20, 1e+21], "seebeck_coefficient_microvolt_per_K": {"300 K": [776, 578, 380, 188], "600 K": [828, 629, 431, 231], "900 K": [860, 661, 463, 264]}, "seebeck_coefficient_with_scattering_by_density_of_states_microvolt_per_K": {"300 K": [732, 534, 338, 163], "600 K": [808, 609, 411, 215], "900 K": [840, 642, 444, 245]}, "seebeck_coefficient_by_axis_microvolt_per_K": {"best conducting": {"300 K": [792, 594, 396, 201], "600 K": [827, 628, 429, 228], "900 K": [854, 655, 457, 257]}, "second": {"300 K": [748, 550, 353, 164], "600 K": [838, 640, 442, 249], "900 K": [882, 684, 486, 289]}, "third": {"300 K": [761, 563, 365, 172], "600 K": [815, 616, 418, 219], "900 K": [846, 648, 450, 251]}}, "conductivity_over_relaxation_time_1e18_per_ohm_m_s": {"300 K": [0.0036, 0.035, 0.35, 3.4], "600 K": [0.0028, 0.028, 0.28, 2.7], "900 K": [0.0022, 0.022, 0.22, 2.1]}, "conductivity_over_relaxation_time_by_axis_1e18_per_ohm_m_s": {"best conducting": {"300 K": [0.0062, 0.062, 0.62, 6.2], "600 K": [0.0052, 0.052, 0.52, 5.0], "900 K": [0.0041, 0.041, 0.41, 3.9]}, "second": {"300 K": [0.0026, 0.026, 0.26, 2.2], "600 K": [0.0019, 0.019, 0.19, 1.8], "900 K": [0.0017, 0.017, 0.17, 1.6]}, "third": {"300 K": [0.0018, 0.018, 0.18, 1.6], "600 K": [0.0013, 0.013, 0.13, 1.2], "900 K": [0.00096, 0.0096, 0.095, 0.9]}}, "fermi_level_below_the_valence_band_top_eV": {"300 K": [-0.17, -0.11, -0.05, 0.02], "600 K": [-0.4, -0.28, -0.16, -0.03], "900 K": [-0.64, -0.46, -0.28, -0.09]}, "conductivity_mass_in_electron_masses": {"300 K": [7.9, 7.9, 8.0, 8.4], "600 K": [10, 10, 10, 11], "900 K": [13, 13, 13, 13]}, "seebeck_mass_in_electron_masses": {"300 K": [8.9, 8.9, 8.9, 8.6], "600 K": [6.6, 6.6, 6.6, 6.3], "900 K": [5.7, 5.7, 5.7, 5.5]}, "highest_power_factor_over_relaxation_time_1e10_W_per_m_K2_s": {"300 K": 12, "600 K": 14, "900 K": 15}, "doping_at_that_power_factor_per_cm3": {"300 K": 1e+21, "600 K": 1e+21, "900 K": 1e+21}, "seebeck_coefficient_at_that_power_factor_microvolt_per_K": {"300 K": 188, "600 K": 231, "900 K": 264}, "gap_of_these_bands_eV": 3.53}, "ground_state": {"method": "r²SCAN", "program": "dft", "energy_above_hull_meV_per_atom": 0, "magnetic_order": "none"}, "notes_on_the_results": {"notes": ["The holes are so heavy that they may hop rather than move in bands, which the calculation assumes.", "The bands have a gap of 3.53 eV, against a gap of 3.53 eV without spin–orbit coupling.", "Within 0.3 eV of their top, the valence bands have maxima at Γ (one valley), at a point near k = (0.25, 0.47, −0.47) (2 valleys, shared by 2 bands, 0.12 eV lower), at a point near k = (0.5, 0.36, 0) (2 valleys, 0.25 eV lower), at the zone-boundary point k = (0.5, 0, 0) (one valley, shared by 2 bands, 0.26 eV lower) and further off at other points. Here k is in the reciprocal axes of the conventional cell. Valleys with a barrier of under 15 meV between them count as one. Where two bands cross, the interpolation can make the crossing look like a valley.", "The sums count the calculated bands' states within 1.2 eV of the band edges, with BoltzTraP2's limit on the Fermi function's argument (fd._FD_XMAX) set to 60. For the second set, our script finds the mean squared velocity at each energy in bins of 0.005 meV, on up to eight randomly shifted k-meshes.", "BoltzTraP2 interpolated the bands from 365 k-points that symmetry leaves distinct, and misses further points near the edges by about 1 meV. The crystal's lattice planes lie up to 11.0 Å apart, so each k-point near a band edge was put on a line of 12 across the zone, at right angles to those planes. As a check, the sums were repeated with lines of half as many, and with a Fourier series that is smoother from one line to the next, each time with other random shifts. That changes the given tables of Seebeck coefficients and conductivities by 4% or less, with a coefficient's size taken as at least 86 μV/K and at most 500.", "The highest power factor is sought among the dopings of 10¹⁷ to 10²¹ per cm³ that give the coefficient the carriers' own sign, and leave the Fermi level within 0.5 eV of the gap. At 300, 600 and 900 K it is still rising at one of those limits."]}, "run_times": {"this_property": ["r²SCAN+SOC single point with band energies, 5 runs (36 atoms, 24 k-points): from 32 s (bands at 10 k-points) to 5.4 min (bands at 115 k-points) on 16 vCPUs, summing to 11 min.", "BoltzTraP2, band interpolation and Boltzmann transport, 3 runs (36 atoms, 38 bands): from 30 s (197 irreducible k-points) to 39 s (365 irreducible k-points) on 4 vCPUs (AMD EPYC), summing to 1.7 min.", "BoltzTraP2, band interpolation and search for valleys (36 atoms, 38 bands, 142 irreducible k-points): 2 s on 4 vCPUs (Intel Xeon).", "Together these used 3.2 vCPU-hours."]}}